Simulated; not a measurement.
{"formula": "PaBr2Cl2", "space_group": "Cmmm", "property": "magnetic ground state among collinear orders", "method": {"name": "r²SCAN+rVV10", "program": "dft", "known_error": "On compounds of Ce, Yb and the actinides in our tests, it told rightly whether a magnet has a net moment or is an antiferromagnet in 29 of 41, and gave moments to 30 of 43 that have no magnetic order. Its competing phases and elements may have used any of our builds. Put on one zero, their energies agreed within 0.13 meV per atom in nine of ten, but about one magnetic run in fifty ended in another state."}, "notes": ["The moments are spins alone, and a site's is that within a sphere whose radius is about 0.4 of its atom's shortest bond.", "The values with spin–orbit coupling rest on a further run, with no atom moved and the spins started along c. All the others leave it out.", "Few compounds of Pa have been made, so a missing competing phase is likelier than usual.", "A partly filled 5f shell has several states in r²SCAN, and a calculation can end in one that is up to 0.1 eV per atom above the lowest, with another gap and another ranking of the magnetic orders.", "The moments on protactinium are the spins alone, without the orbital moment, which opposes the spin and is usually as large or larger. The real moments on protactinium, and their order, may be quite different, or they may vanish.", "r²SCAN puts the filled 5f levels of protactinium too high and the empty ones too low, so the real gap may be much wider than r²SCAN's, as it was by 1.5 to 2 eV in our tests of three dioxides."], "caution": "Some of these results are doubtful; see the notes after them.", "structure": {"cell": {"a": 8.451, "b": 8.993, "c": 4.289}, "sites": [["Pa", "2a", 0, 0, 0], ["Br", "4h", 0.2279, 0, 0.5], ["Cl", "4i", 0, 0.2826, 0]], "relaxed_in": "r²SCAN+rVV10", "starting_structure": "a calculated one from the Alexandria database"}, "values": {"magnetic_order": "antiferromagnetic", "kind_of_order_is_decided_in_this_method": true, "net_moment_μB_per_formula_unit": 0.0, "site_moments_μB": {"Pa": [0.83, -0.83]}, "with_spin_orbit": {"sizes_of_spin_moments_μB": {"Pa": 0.84}}, "without_it_on_the_same_k_points": {"sizes_of_spin_moments_μB": {"Pa": 0.83}}, "list_of_orders": [{"order": "the ground state's order (spins opposed in all of the Pa–Pa pairs at 4.28 Å and none at 6.18 Å)", "energy_meV_per_magnetic_atom": -71}, {"order": "spins opposed in all of the Pa–Pa pairs at 4.28 Å and half at 6.18 Å", "energy_meV_per_magnetic_atom": -71}, {"order": "spins opposed in all of the Pa–Pa pairs at 4.28 Å and all at 6.18 Å", "energy_meV_per_magnetic_atom": -71}, {"order": "spins opposed in none of the Pa–Pa pairs at 4.28 Å and half at 6.18 Å", "energy_meV_per_magnetic_atom": -67}, {"order": "parallel spins", "energy_meV_per_magnetic_atom": 0}]}, "ground_state": {"method": "r²SCAN+rVV10", "program": "dft", "energy_above_hull_meV_per_atom": 99}, "notes_on_the_results": {"notes": ["By their coarse meshes of k-points, the list's energies can be several meV off.", "Spins are opposed in all of the Pa–Pa pairs at 4.29 Å and in none at 6.17 Å. The spins form alternating (001) layers, 4.3 Å apart.", "This is the lowest state found from seven collinear starts. The list's distances and energies, per Pa, are from rougher runs with fewer k-points, on the structure relaxed from parallel spins. With the two compared states relaxed and with the full k-points, this state lies 4.1 meV per Pa below parallel spins. The list leaves out further states, from +0.4 up.", "The list's differences are far larger than the final runs', so its states probably have other fillings of the orbitals, and those differences aren't couplings of the spins."]}}